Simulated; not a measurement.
{"formula": "Li2CaPbBr6", "space_group": "R3", "property": "refractive index and optical absorption", "method": {"name": "r²SCAN with spin–orbit coupling, by independent particles, with the shift that would give HSE06's gap without the coupling, and without excitons, local fields or phonons", "program": "dft", "known_error": "In our tests it missed 15 measured gaps of compounds of Tl, Pb or Bi by 0.4 eV on average, mostly too low, and eight refractive indices were 4% too high."}, "notes": ["Each transition is smeared by 0.1 eV, which limits how well an onset is placed.", "In our tests on five halides of Tl or Pb, HSE06's gap with the coupling was 0.4 to 1.0 eV narrower than the measured one.", "The remaining notes are on the crystal's structure and ground state.", "Without spin–orbit coupling, the gap in r²SCAN+rVV10 of a halide of Tl or Pb is typically about 10% too narrow.", "With spin–orbit coupling a gap in r²SCAN+rVV10 is usually too narrow, so it needn't be nearer the real one than the gap without."], "values": {"refractive_index_at_long_wavelengths": 1.98, "electronic_permittivity": 3.91, "refractive_index_at_589_nm": 2.05, "refractive_index_at_589_nm_by_polarisation": {"across c": 2.07, "along c": 2.02}, "birefringence_at_long_wavelengths": 0.036, "birefringence_at_589_nm": 0.042, "abbe_number": 17, "onset_of_direct_absorption_at_1_per_μm_eV": 3.88, "onset_above_band_gap_eV": 0.06, "onset_of_direct_absorption_at_10_per_μm_eV": 3.92, "direct_absorption_at_589_nm_per_μm": 0, "efficiency_of_an_ideal_solar_cell_0.5_μm_thick_by_direct_absorption_percent": 0.1}, "structure": {"cell": {"a": 7.13, "c": 19.148}, "sites": [["Li", "3a", 0, 0, 0], ["Li", "3a", 0, 0, 0.5016], ["Ca", "3a", 0, 0, 0.1959], ["Pb", "3a", 0, 0, 0.7002], ["Br", "9b", 0.0037, 0.3678, 0.2599], ["Br", "9b", 0.0067, 0.6158, 0.7615]], "relaxed_in": "r²SCAN+rVV10", "starting_structure": "a calculated one from the Alexandria database"}, "ground_state": {"method": "r²SCAN+rVV10", "program": "dft", "energy_above_hull_meV_per_atom": 25, "magnetic_order": "none"}, "notes_on_the_results": {"notes": ["Every transition is moved up by 0.47 eV, which without the coupling would make the least direct gap 4.62 eV, as in HSE06. The coupling narrows r²SCAN's least direct gap by 0.73 eV, to 3.41 eV, which the shift makes 3.88 eV. It narrows r²SCAN's band gap by 0.67 eV, and the same change turns the 4.49 eV in HSE06 into 3.82 eV.", "All polarisations reach 1 per μm together, at 3.88 eV.", "Up to 11 eV, the mean ε₂, smoothed by 0.1 eV, has peaks of 3.3 at 4.1 eV, 3.9 at 5.5 eV, 4.3 at 6.5 eV and 4.3 at 8.9 eV.", "Without the coupling, by the same functional and shift, absorption would reach 1 per μm at 4.62 eV, which is 0.13 eV above its band gap of 4.49 eV; the spread between polarisations would be 0.10 eV; the index at 589 nm would be 2.01; the Abbe number would be 21.9; a film's efficiency would be 0.0%."]}, "run_times": {"this_property": ["r²SCAN single point, 2 runs (10 atoms): 12 s (50 k-points) and 20 s (162 k-points) on 4 vCPUs (Intel Xeon).", "r²SCAN single point with band energies, 3 runs (10 atoms, 50 k-points): from 17 s (bands at 30 k-points) to 26 s (bands at 41 k-points) on 4 vCPUs (Intel Xeon), summing to 63 s.", "HSE06 single point with band energies (10 atoms, 25 k-points, bands at 4 k-points): 21 s on 16 vCPUs (Intel Xeon).", "r²SCAN+SOC single point with band energies (10 atoms, 50 k-points, with a search for the band edges over many further k-points): 13 s on 16 vCPUs (Intel Xeon).", "r²SCAN+SOC single point with independent-particle optics (10 atoms, 98 k-points, 2,646-point k-mesh for the optics, 184 bands): 16 min on 16 vCPUs (Intel Xeon).", "r²SCAN single point with independent-particle optics (10 atoms, 98 k-points, 2,646-point k-mesh for the optics, 92 bands): 96 s on 16 vCPUs (Intel Xeon).", "r²SCAN single point with independent-particle optics (10 atoms, 4×4×4 k-mesh, 92 bands, k·p interpolation between the k-points): 53 s on 4 vCPUs (Intel Xeon).", "Together these used 5.0 vCPU-hours."]}}